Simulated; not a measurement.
{"formula": "Y6Si2PSe3", "space_group": "C2/m", "property": "plasma frequency and Fermi velocity", "method": {"name": "r²SCAN", "program": "The DFT code and BoltzTraP2 26.3.1", "known_error": "In our tests on 28 metals, its plasma frequencies missed the measured ones by 13% in the median and were mostly too high, most of all in the magnets Fe and FeSn, at 1.7 and 2.6 times the measured."}, "notes": ["BoltzTraP2 interpolated the bands from 205 irreducible k-points. The sums over the Fermi surface are at 300 K, without spin–orbit coupling. The plasma frequency is Drude's, unscreened. All electrons are taken to have one mean free path λ, which isn't calculated. Correlations that make electrons heavier are left out."], "structure": {"cell": {"a": 17.941, "b": 4.086, "c": 8.233, "beta": 103.8}, "sites": [["Y", "4i", 0.1627, 0, 0.0922], ["Y", "4i", 0.1697, 0, 0.5752], ["Y", "4i", 0.4951, 0, 0.7602], ["Si", "4i", 0.3338, 0, 0.668], ["P", "2a", 0, 0, 0], ["Se", "2c", 0, 0, 0.5], ["Se", "4i", 0.3346, 0, 0.1657]], "relaxed_in": "r²SCAN", "starting_structure": "a calculated one from the Alexandria database"}, "values": {"plasma_frequency_eV": 3.13, "rms_fermi_velocity_1e5_m_per_s": 7.08, "resistivity_times_mean_free_path_1e-16_ohm_m2": 36.6, "lowest_plasma_frequency_eV": 2.66, "highest_plasma_frequency_eV": 3.46, "resistivity_times_mean_free_path_along_best_axis_1e-16_ohm_m2": 31.0, "resistivity_times_mean_free_path_along_worst_axis_1e-16_ohm_m2": 48.0}, "ground_state": {"method": "r²SCAN", "program": "dft", "energy_above_hull_meV_per_atom": 3, "magnetic_order": "none"}, "notes_on_the_results": {"notes": ["The plasma frequency is 3.46 eV along b, 3.22 at 12° from the normal to the ab plane and 2.66 at 12° from a, with a root mean square of 3.13. On their own k-mesh, these sums have 0.18 states per eV and atom at the Fermi level.", "The resistivity times λ is 31.0 × 10⁻¹⁶ Ω m² along b, 34.6 at 14° from the normal to the ab plane and 48.0 at 14° from a, with a harmonic mean of 36.6."]}, "run_times": {"this_property": ["r²SCAN single point with band energies, 3 runs (12 atoms, 160 k-points): from 11 s (bands at 85 k-points) to 22 s (bands at 320 k-points) on 16 vCPUs (AMD EPYC), summing to 49 s.", "BoltzTraP2, band interpolation and Boltzmann transport, 2 runs (12 atoms, 4 bands): 4 s (85 irreducible k-points) and 4 s (205 irreducible k-points) on 4 vCPUs (AMD EPYC).", "Together these used 14 vCPU-minutes."]}}